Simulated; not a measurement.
{"formula": "Sr2NiTeO6", "space_group": "Fm-3m", "property": "Bader charges", "method": {"name": "r²SCAN+U (U = 2.4 eV on Ni), with Bader's analysis of the density", "program": "our DFT code", "known_error": "In our tests on over 100 crystals, our DFT code's and VASP's mean charges of an element differed by 0.01 e in the median, and by about 0.3 e at most, in perchlorates, where our DFT code's match a calculation with all the electrons."}, "notes": ["A Bader charge is not an oxidation state: in a salt it's usually smaller, and in an alloy it also counts how the atoms share the space.", "Our own script averages the atoms' charges, and gives any maximum of the density on a bond between two like atoms of a non-metal or metalloid to those atoms.", "The values leave out spin–orbit coupling.", "The remaining notes are on the crystal's structure and ground state.", "In our tests on oxides of divalent Mn or Ni, the gap in r²SCAN with a U was mostly too narrow, by up to 1.8 eV.", "r²SCAN+U can choose the wrong magnetic order, or give one to a crystal that really has none."], "structure": {"cell": {"a": 7.917}, "sites": [["Sr", "8c", 0.25, 0.25, 0.25], ["Ni", "4a", 0, 0, 0], ["Te", "4b", 0.5, 0.5, 0.5], ["O", "24e", 0.2583, 0, 0]], "relaxed_in": "r²SCAN+U (U = 2.4 eV on Ni)", "starting_structure": "a calculated one from the Materials Project"}, "values": {"mean_charges_e": {"Sr": 1.65, "Ni": 1.42, "Te": 3.46, "O": -1.36}, "mean_basin_volumes_Å3": {"Sr": 15.9, "Ni": 8.3, "Te": 8.0, "O": 12.7}}, "ground_state": {"method": "r²SCAN+U", "program": "our DFT code", "energy_above_hull_meV_per_atom": 10, "magnetic_order": "antiferromagnetic"}, "notes_on_the_results": {"notes": ["The remaining notes are on the crystal's structure and ground state.", "The crystal lies 10 meV per atom above another structure of this formula, one from the Materials Project in space group C2/m."]}, "run_times": {"this_property": ["Our DFT code, r²SCAN+U single point with Bader charges (20 atoms, 150 k-points, spin-polarised): 24 s on 16 vCPUs (AMD EPYC)."]}}